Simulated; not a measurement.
{"formula": "Ag3(AsF6)Br2", "space_group": "C2/m", "property": "Bader charges", "method": {"name": "r²SCAN, with Bader's analysis of the density", "program": "our DFT code", "known_error": "In our tests on over 100 crystals, our DFT code's and VASP's mean charges of an element differed by 0.01 e in the median, and by about 0.3 e at most, in perchlorates, where our DFT code's match a calculation with all the electrons."}, "notes": ["Sites are numbered by element in the order of the structure's list, and are given only where an element's atoms differ by 0.05 e or more.", "A Bader charge is not an oxidation state: in a salt it's usually smaller, and in an alloy it also counts how the atoms share the space.", "Our own script averages the atoms' charges, and gives any maximum of the density on a bond between two like atoms of a non-metal or metalloid to those atoms.", "The remaining notes are on the crystal's structure and ground state.", "r²SCAN puts Cu's and Ag's filled d levels too high, so such a compound's gap is typically 1 to 2 eV too narrow, and can close."], "structure": {"cell": {"a": 13.595, "b": 6.876, "c": 4.649, "beta": 92.23}, "sites": [["Ag", "2a", 0, 0, 0], ["Ag", "4f", 0.25, 0.25, 0.5], ["As", "2d", 0, 0.5, 0.5], ["Br", "4i", 0.1885, 0, 0.1174], ["F", "4i", 0.4005, 0, 0.7239], ["F", "8j", 0.058, 0.3195, 0.7092]], "relaxed_in": "r²SCAN", "starting_structure": "a calculated one from the Alexandria database"}, "values": {"mean_charges_e": {"Ag": 0.61, "As": 3.25, "Br": -0.42, "F": -0.71}, "charges_of_unlike_sites_e": {"Ag1": 0.65, "Ag2": 0.59}, "mean_basin_volumes_Å3": {"Ag": 22.0, "As": 5.1, "Br": 31.1, "F": 14.0}}, "ground_state": {"method": "r²SCAN", "program": "our DFT code", "energy_above_hull_meV_per_atom": 0, "magnetic_order": "none"}, "run_times": {"this_property": ["Our DFT code, r²SCAN single point with Bader charges (12 atoms, 192 k-points): 34 s on 4 vCPUs (Intel Xeon)."]}}